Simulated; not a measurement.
{"formula": "RbMnAuS2", "space_group": "Cmme", "property": "relaxed structure and formation energy", "method": {"name": "r²SCAN+rVV10", "program": "dft"}, "notes": ["A learned potential took the relaxation's first steps, and DFT finished it. No distortion of lower symmetry was looked for, except any that an order of spins or orbitals brings, so the crystal may be unstable against one.", "The values with spin–orbit coupling rest on a further run, with no atom moved and the spins started along c. All the others leave it out.", "The hull is built from a list of measured and predicted phases of these elements, in the same method. Most of those were relaxed by a learned potential and then loosely by DFT, which in a few left the potential's cell as it was.", "In our tests the cohesive energies of 22 transition metals missed by 0.4 eV per atom on average, and a compound carries its elements' errors in proportion.", "Our list of phases has no other structure of this formula, so none was compared.", "Its gap is called direct or indirect in the zone of the magnetic cell, which is twice as large as the crystal's primitive cell and folds its bands.", "Without a U, the gap in r²SCAN+rVV10 of a compound with moments on an open d shell can be several times too narrow.", "With spin–orbit coupling a gap in r²SCAN+rVV10 is usually too narrow, so it needn't be nearer the real one than the gap without.", "r²SCAN+rVV10 can choose the wrong magnetic order, or give one to a crystal that really has none."], "values": {"formation_energy_eV_per_atom": -1.0, "energy_above_hull_meV_per_atom": 0, "cohesive_energy_eV_per_atom": 3.85, "band_gap_eV": 1.77, "gap_is_direct": true, "least_direct_gap_eV": 1.77, "density_g_per_cm3": 5.58, "volume_Å3_per_atom": 23.9, "magnetic_order": "antiferromagnetic", "kind_of_order_is_decided_in_this_method": true, "net_moment_μB_per_formula_unit": 0.0, "formation_energy_with_spin_orbit_eV_per_atom": -0.994, "band_gap_with_spin_orbit_eV": 1.58, "dimensions_of_bonding": 3, "is_polar": false, "nearest_neighbours_Å": {"Au–S": 2.33, "Mn–S": 2.42, "Rb–S": 3.37}, "neighbours": {"Rb": "8 S (2 at 3.37, 4 at 3.57 and 2 at 3.63 Å) and 2 Au at 3.63 Å [distorted RbS₈ cube]", "Mn": "4 S at 2.42 Å and 2 Mn at 3.00 Å [MnS₄ tetrahedron, angles 103 to 122°]", "Au": "2 S at 2.33 Å (180° apart) and 2 Au at 3.00 Å", "S": "1 Au at 2.33 Å, 2 Mn at 2.42 Å and 4 Rb (1 at 3.37, 2 at 3.57 and 1 at 3.63 Å)"}, "shortest_distances_of_other_pairs_Å": {"Mn–Au": 3.31}, "lowest_mixture_of_other_formulas": [{"formula": "Rb2Mn3S4", "space_group": "Ibam", "share_of_atoms": 0.6, "formation_energy_eV_per_atom": -1.315, "structure_is_from": "the Materials Project"}, {"formula": "RbAu3S2", "space_group": "P-3m1", "share_of_atoms": 0.4, "formation_energy_eV_per_atom": -0.469, "structure_is_by_analogy": true}], "energy_above_that_mixture_meV_per_atom": -23}, "structure": {"cell": {"a": 5.992, "b": 13.519, "c": 5.902}, "sites": [["Rb", "4g", 0, 0.25, 0.2747], ["Mn", "4a", 0.25, 0, 0], ["Au", "4d", 0, 0, 0.5], ["S", "8m", 0, 0.1109, 0.8016]], "relaxed_in": "r²SCAN+rVV10", "before_relaxation": {"source": "a calculated one from the Alexandria database", "space_group": "P2/c", "cell": {"a": 7.38, "b": 5.826, "c": 6.47, "beta": 109.59}, "sites": [["Rb", "2e", 0, 0.2782, 0.25], ["Mn", "2f", 0.5, 0.9941, 0.25], ["Au", "2b", 0.5, 0.5, 0], ["S", "4g", 0.2847, 0.1911, 0.9202]]}}, "notes_on_the_results": {"notes": ["The crystal's relaxation began in space group P2/c with 10 atoms in the primitive cell, and ended within 0.03 Å of the higher symmetry of space group Cmme.", "Through its 4 S, Mn shares edges with 2 Mn. That count leaves out Rb and Au.", "The formation energy is relative to bcc Rb, antiferromagnetic δ-Mn (lower in r²SCAN+rVV10 than its usual form), fcc Au and orthorhombic S₈."], "on_the_method": {"known_error": "On compounds with a large volume per atom in our tests, it missed measured formation enthalpies by 0.06 eV per atom and volumes by 1.7% on average. Its competing phases and elements may have used any of our builds. Put on one zero, their energies agreed within 0.13 meV per atom in nine of ten, but about one magnetic run in fifty ended in another state."}}, "run_times": {"relaxation_and_ground_state": ["The learned potential PET-OMat, first guess at the structure, which DFT may not use (10 atoms): 11 s on 4 vCPUs (Intel Xeon).", "r²SCAN+rVV10 single point, 7 runs (10 atoms, spin-polarised): from 17 s (36 k-points) to 21 s (30 k-points, light settings) on 4 vCPUs (Intel Xeon), summing to 2.2 min.", "r²SCAN+rVV10 single point, 15 runs (spin-polarised, light settings): from 6 s (20 atoms, 18 k-points) to 53 s (20 atoms, 75 k-points) on 16 vCPUs (Intel Xeon), summing to 3.8 min.", "r²SCAN+rVV10 relaxation, 12 runs (spin-polarised): from 8 s (10 atoms, 36 k-points, 7 steps) to 42 s (20 atoms, 80 k-points, 2 steps) on 16 vCPUs, summing to 4.8 min.", "r²SCAN+rVV10 single point with band energies, 4 runs (20 atoms, spin-polarised): from 23 s (20 k-points, bands at 12 k-points) to 65 s (80 k-points, bands at 72 k-points) on 16 vCPUs (Intel Xeon), summing to 3.0 min.", "r²SCAN+rVV10+SOC single point with band energies, 2 runs (20 atoms, 20 k-points): 41 s (bands at 12 k-points) and 65 s (with a search for the band edges over many further k-points) on 16 vCPUs (Intel Xeon).", "Together these used 3.7 vCPU-hours."]}}